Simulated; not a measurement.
{"formula": "FrFe2F6", "space_group": "I4_1/amd", "property": "magnetocrystalline anisotropy and orbital moments", "method": {"name": "r²SCAN with spin–orbit coupling, by second variation with a local stand-in for r²SCAN's exchange–correlation kernel in the spins' response", "program": "dft", "known_error": "On 20 ferromagnetic metals in our tests, given their measured structures and orders, it had the measured easy direction for 15 and the anisotropy constant within a factor of two for 10, but another order can reverse its sign."}, "notes": ["Orbital moments are means over a site's atoms, within atomic spheres, in second variation, and positive where parallel to the atom's spin.", "With so heavy an element, second variation can be a third off a self-consistent result.", "None of the insulators with first-row d³ or high-spin d⁵ ions that we set against measurement had a measured anisotropy over 0.3 meV per magnetic atom. Where the calculated one was larger, PBE and r²SCAN have differed by as much as a factor of two or three.", "The finest k-mesh has 1,000 points, with 163 empty bands and a smearing of 0.1 eV.", "An element's sites are numbered as they come in the structure.", "The remaining notes are on the crystal's structure and ground state.", "Nearly all the compounds of Fr from which the hull is built are copies of like elements' compounds, so a missing competing phase is likelier than usual.", "r²SCAN+U can choose the wrong magnetic order, or give one to a crystal that really has none.", "With a U, an order of the d orbitals can distort a crystal far more than it really does."], "caution": "The crystal's structure or ground state is in some doubt; see the notes after the results.", "values": {"anisotropy_constant_MJ_per_m3": 1.21, "anisotropy_energy_meV_per_magnetic_atom": 0.55, "easy_axis": "c", "direction_is_clear_of_the_k_point_error": true, "orbital_moments_μB": {"spins along c": {"Fe": 0.052}, "spins along b": {"Fe": 0.025}}}, "structure": {"origin_choice": 2, "cell": {"a": 7.43, "c": 10.623}, "sites": [["Fr", "4a", 0, 0.75, 0.125], ["Fe", "8d", 0, 0, 0.5], ["F", "8e", 0, 0.25, 0.1829], ["F", "16g", 0.3095, 0.5595, 0.875]], "relaxed_in": "r²SCAN+U (U = 2.5 eV on Fe)", "starting_structure": "a guess, made by putting other elements into another crystal's structure, with its cell estimated from like compounds, by learned potentials and a fit to DFT's volumes"}, "ground_state": {"method": "r²SCAN+U", "program": "dft", "energy_above_hull_meV_per_atom": 14, "magnetic_order": "antiferromagnetic"}, "notes_on_the_results": {"notes": ["In the calculated order, spins are parallel out to 3.72 Å, and opposed in all of the Fe–Fe pairs at 3.74 Å. The real crystal's pattern can be another.", "Spin–orbit coupling is added to the collinear state by second variation. In r²SCAN the spin moments within atomic spheres are Fe ±3.77, F1 ±0.12 μB. This calculation leaves out the U, so its moments and gap differ from the ground state's. Without spin–orbit coupling, and on a rough k-mesh, the gap is about 0.1 eV, though the ground state's bands touch or overlap between its points.", "The easiest direction is c. Spins along b cost 0.55 meV per magnetic atom more, and along a, the hardest, 0.55. The barrier between the first two is K = 1.21 MJ/m³, to within about 0.01 from the k-points and their smearing.", "In meV per magnetic atom, the energy along b less that along c is made of +0.60 from spin–orbit coupling in second variation and −0.05 from the dipolar fields of every atom's moment, an anion's too (without a sample's shape). Half the change in each element's spin–orbit energy is Fr +0.00, Fe +0.59, F +0.01. That splits what two elements cause together equally between them, and would add up to the first part if second order were exact.", "The anisotropy is for 0 K, and includes the dipolar energy. We haven't tested the orbital moments against measurements. The anisotropy belongs to the distorted crystal, and can be quite different in space group Fd-3m, with which the relaxation began.", "The remaining notes are on the crystal's structure and ground state.", "The crystal's structure is within 0.1 Å of space group Fd-3m.", "The crystal's relaxation began in space group Fd-3m with 18 atoms in the primitive cell, and didn't keep that symmetry.", "The crystal lies 14 meV per atom above another structure of this formula, one built by analogy with a form of CsFe₂F₆, in space group Pnma.", "The crystal comes out as a metal with its U, which suits insulators: a U favours moments, and an order of charges or orbitals that would open a gap can be missed."]}, "run_times": {"this_property": ["r²SCAN single point with force-theorem magnetic anisotropy, 3 runs (18 atoms, spin-polarised): from 80 s (4×4×4 k-mesh) to 6.8 min (5×5×5 k-mesh, 10×10×10 k-mesh for the non-self-consistent bands) on 16 vCPUs (Intel Xeon), summing to 9.6 min.", "pymatgen, Ewald sums of magnetic dipoles: 2 s on 4 vCPUs (AMD EPYC).", "Together these used 2.6 vCPU-hours."]}}